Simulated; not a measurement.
{"formula": "La3Ga3Al2SnO14", "space_group": "P321", "property": "relaxed structure and formation energy", "method": {"name": "r²SCAN", "program": "dft", "known_error": "On oxides and halides in our tests, it missed measured formation enthalpies by 0.07 eV per atom and volumes by 1% on average. Its competing phases and elements may have used any of our builds. Put on one zero, their energies agreed within 0.13 meV per atom in nine of ten, but about one magnetic run in fifty ended in another state."}, "notes": ["A learned potential took the relaxation's first steps, and DFT finished it. No distortion of lower symmetry was looked for, except any that an order of spins or orbitals brings, so the crystal may be unstable against one.", "The values with spin–orbit coupling rest on a further run, with no atom moved. All the others leave it out.", "The hull is built from a list of measured and predicted phases of these elements, in the same method. Most of those were relaxed by a learned potential and then loosely by DFT, which in a few left the potential's cell as it was.", "A label such as O1 counts that element's sites, in the structure's order.", "Our list of phases has no other structure of this formula, so none was compared.", "The relaxed crystal is itself among the listed phases, one from the Materials Project.", "The gap in r²SCAN is typically 20 to 30% too narrow, by our tests."], "values": {"formation_energy_eV_per_atom": -2.909, "energy_above_hull_meV_per_atom": 17, "cohesive_energy_eV_per_atom": 5.98, "band_gap_eV": 4.49, "gap_is_direct": false, "least_direct_gap_eV": 4.59, "density_g_per_cm3": 5.62, "volume_Å3_per_atom": 13.14, "magnetic_order": "none", "formation_energy_with_spin_orbit_eV_per_atom": -2.908, "band_gap_with_spin_orbit_eV": 4.47, "least_direct_gap_with_spin_orbit_eV": 4.6, "dimensions_of_bonding": 3, "is_polar": false, "nearest_neighbours_Å": {"Al–O": 1.74, "Ga–O": 1.84, "Sn–O": 2.06, "La–O": 2.44}, "neighbours": {"La": "8 O at 2.44 to 2.92 Å", "Ga": "4 O (2 at 1.84 and 2 at 1.86 Å) [GaO₄ tetrahedron, angles 102 to 132°]", "Al": "4 O (1 at 1.74 and 3 at 1.76 Å) [AlO₄ tetrahedron, angles 102 to 116°]", "Sn": "6 O at 2.06 Å [SnO₆ octahedron, angles 84 to 102°]", "O1": "1 Al at 1.74 Å and 3 La at 2.65 Å", "O2": "1 Ga at 1.84 Å, 1 Sn at 2.06 Å (Ga–O–Sn 114°) and 1 La at 2.44 Å", "O3": "1 Al at 1.76 Å, 1 Ga at 1.86 Å (Al–O–Ga 122°) and 2 La at 2.45 and 2.92 Å"}, "shortest_distances_of_other_pairs_Å": {"Ga–Al": 3.17, "Ga–Sn": 3.28, "La–Al": 3.42, "Ga–Ga": 3.54, "La–Sn": 3.55, "La–Ga": 3.7}, "lowest_mixture_of_other_formulas": [{"formula": "LaAlO3", "space_group": "R-3c", "share_of_atoms": 0.435, "formation_energy_eV_per_atom": -3.617, "structure_is_from": "the Materials Project"}, {"formula": "Ga2O3", "space_group": "C2/m", "share_of_atoms": 0.326, "formation_energy_eV_per_atom": -2.087, "structure_is_from": "the Materials Project"}, {"formula": "La2Sn2O7", "space_group": "Fd-3m", "share_of_atoms": 0.239, "formation_energy_eV_per_atom": -2.813, "structure_is_from": "the Materials Project"}], "energy_above_that_mixture_meV_per_atom": 17}, "structure": {"cell": {"a": 8.248, "c": 5.129}, "sites": [["La", "3e", 0.4299, 0, 0], ["Ga", "3f", 0.7525, 0, 0.5], ["Al", "2d", "1/3", "2/3", 0.4638], ["Sn", "1a", 0, 0, 0], ["O", "2d", "1/3", "2/3", 0.8024], ["O", "6g", 0.0857, 0.2286, 0.7603], ["O", "6g", 0.1529, 0.6877, 0.3126]], "relaxed_in": "r²SCAN", "before_relaxation": {"source": "a calculated one from the Materials Project", "space_group": "P321", "cell": {"a": 8.314, "c": 5.183}, "sites": [["La", "3e", 0.4301, 0, 0], ["Ga", "3f", 0.7525, 0, 0.5], ["Al", "2d", "1/3", "2/3", 0.4637], ["Sn", "1a", 0, 0, 0], ["O", "2d", "1/3", "2/3", 0.8022], ["O", "6g", 0.0844, 0.23, 0.7598], ["O", "6g", 0.1514, 0.6853, 0.3107]]}}, "notes_on_the_results": {"notes": ["Through its 8 O, La shares edges with 4 La, 2 Al and 1 Sn, and corners with 6 Ga and 2 Al. Through its 4 O, Ga shares corners with 6 La, 2 Al and 2 Sn. Through its 4 O, Al shares edges with 3 La, and corners with 3 La and 3 Ga. Through its 6 O, Sn shares edges with 3 La, and corners with 6 Ga.", "The formation energy is relative to double hcp La, α-Ga, fcc Al, grey Sn and O₂ molecules.", "No moments survive from a start with parallel spins.", "The band gap is indirect, from a point near k = (0, 0, 0.46) to Γ. The least direct gap lies at Γ. Here k is in the reciprocal axes of the conventional cell."]}, "run_times": {"relaxation_and_ground_state": ["The learned potential PET-MAD, first guess at the structure, which DFT may not use (23 atoms): 15 s on 4 vCPUs (Intel Xeon).", "r²SCAN single point, 3 runs (23 atoms): from 9 s (36 k-points) to 33 s (180 k-points) on 4 vCPUs, summing to 56 s.", "r²SCAN relaxation (23 atoms, 36 k-points, 8 steps): 21 s on 4 vCPUs (AMD EPYC 9R45).", "r²SCAN single point with band energies, 2 runs (23 atoms, 36 k-points): 20 s (bands at 8 k-points) and 52 s (bands at 58 k-points) on 4 vCPUs (Intel Xeon 6975P-C).", "r²SCAN+SOC single point with band energies (23 atoms, 36 k-points, bands at 11 k-points): 26 s on 16 vCPUs (AMD EPYC).", "Together these used 18 vCPU-minutes."]}}